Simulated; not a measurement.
{"reaction": "[Hf(OH)₄(H₂O)₂] + CH₃O₃S⁻ + H⁺ ⇌ [Hf(CH₃O₃S)(OH)₃(H₂O)₂] + H₂O", "what": "Exchange of hydroxide, oxide or water for CH₃O₃S⁻, and a proton, to give Hf(IV) with 1 × methanesulfonate, at a net charge of 0", "ligand": {"name": "methanesulfonate", "as_a_neutral_molecule": "CH₄O₃S", "SMILES_without_its_movable_protons,_and_with_its_donors_numbered": "[O-:1]S(C)(=[O:2])=[O:3]"}, "about": "An equilibrium in water at 25 °C and infinite dilution, of the sort that decides what wet etches, cleans and polishes dissolve and keep in solution. A complex here has one central atom, and is given in its lowest form found, with whatever number of bound waters that has. Ions and ligands are crossed to fill series, so many of these species would really precipitate, polymerise or react further, or form too slowly to be seen, and none of that is considered.", "series": ["Exchange of hydroxide, oxide or water for CH₃O₃S⁻, and a proton, to give M(IV) with 1 × methanesulfonate, at a net charge of 0", "Exchange of hydroxide, oxide or water for L, with a charge of −1, and a proton, to give Hf(IV) with 1 × L, at a net charge of 0", "Exchange of hydroxide, oxide or water for CH₃O₃S⁻, and a proton, to give Hf(IV) with n × methanesulfonate, at a net charge of 0", "Exchange of hydroxide, oxide or water for CH₃O₃S⁻, and a proton, to give Hf(IV) with 1 × methanesulfonate, at a net charge of q"], "method": {"solvent": "There are two models of the water, both inside a continuum. The fuller one gives each solute 12 explicit outer waters, beyond any that are bound to its centre. The other has no outer waters. The continuum has no hydrogen bonds, and hydrates small or highly charged ions too weakly, so without outer waters a reaction that neutralises charge is often too favourable by many powers of ten.", "structures": "The learned potential OrbMol-v2, with a cheap continuum and corrections from DFT, searched the number of bound waters, the donors, the protons' places, the shape and the conformation. The lowest forms were then relaxed in B3LYP-D4 by PySCF, in C-PCM water with SMD's radii, with def2-SVP on H to F, def2-TZVP on heavier atoms (less the main groups' f functions), and diffuse functions on N, chalcogens and halogens. They were ranked by their free energy in ωB97M-V, the main method, less 8 kJ/mol for each bound water, which is our estimate of its gain from outer waters. The lowest was given outer waters, as were any close second and any likely form with one or two more bound waters, which may last only among outer ones. The lowest of those was then taken, by that method and the potential's vibrations, or by DFT's own where those were in doubt. It's used in every method. The model with no outer waters uses the form from which that cluster was begun, which needn't be its own lowest. Except under its clusters, a species is described below as it is with no outer waters.", "outer_waters": "The learned potential searched about 250 arrangements of the outer waters on that form, and B3LYP-D4 relaxed the whole of the likeliest cluster in which the solute keeps its protons and ligands. Its vibrations are from one-sided differences of DFT's forces, less the potential's estimate of their anharmonic error. A solute X has the chemical potential of X(H₂O)₁₂, less that of (H₂O)₁₂ at a twelfth of the liquid's concentration. One minimum so stands for the liquid's many arrangements. Bound waters may come off as it relaxes, which leaves more than 12 outer ones, and those further ones are subtracted at water's own chemical potential. The solute's conformation isn't searched again among the waters, so it may keep an inner hydrogen bond that they would really open. A free ligand, or an ion with only water's ligands, usually has the mean of two or three independent searches. Any CCSD(T) value with outer waters is ωB97M-V's, plus what CCSD(T) changes in the reaction without them, in which each proton is for this counted as H₃O⁺ less H₂O. There is none if a species has another form among the waters.", "free_energies": "All methods share the terms for nuclear motion: a rigid rotor with B3LYP-D4's unscaled harmonic vibrations, from differences of its forces, with Grimme's free-rotor entropy for modes under about 100 cm⁻¹. Small imaginary wavenumbers, which waters' nearly free turns often give, count as real. The terms include the spin's multiplicity and the symmetry number, which for a complex and its clusters is that of its donors on the nearest ideal polyhedron, halved if it's chiral and its ligand isn't. A linear complex has the whole molecule's, if that is larger. Other forms, conformers and orbital degeneracy aren't counted. Solutes are at 1 mol/L, and water is the pure liquid.", "stand_ins": "So it searched again, with a closed-shell element standing in for the centre, for the outer waters of [Hf(OH)₄(H₂O)₂], and for the outer waters of [Hf(CH₃O₃S)(OH)₃(H₂O)₂]. DFT relaxed both results with the real element, and the second was taken if it was clearly lower or a new form.", "energies": "Final energies are single points by PySCF, in the def2-TZVPD basis with density fitting, in SMD's continuum of water at 25 °C, with SMD18's radii for Br and I and at least 2 Å for each metal. Elements past Kr have def2's scalar-relativistic core potentials, and there is no other relativity, no spin–orbit coupling and no counterpoise correction. The second continuum is C-PCM, with 1.2 times the van der Waals radii (1.32 Å for H, and at least 2.4 Å for metals) and no surface tensions. The values in a vacuum are on the same structures. There most ions with two or more negative charges don't bind their last electrons, which only the basis holds in. CCSD(T) is a composite estimate of its basis limit in a vacuum, with ωB97M-V's solvation energy added: Hartree–Fock in quadruple zeta, MP2's correlation extrapolated from triple and quadruple zeta (both by PySCF), and Psi4's DLPNO-CCSD(T) less its local MP2 in triple zeta, with its normal cut-offs, but for a tight one on pairs and looser ones on triples. The bases are jun-cc-pV(n+d)Z for H, B to F and Al to Cl, cc-pwCVnZ for the d block, and aug-cc-pwCVnZ less its highest diffuse shell for the heavier p block, with core potentials from Cu on. The d block's outer cores and the heavier p block's d shells are correlated, and other cores are frozen. On 14 small reactions of ours, the local approximation was 0.014 eV (0.6% of their mean size) from canonical CCSD(T) on average, and at most 0.04 eV (3%), and bound every complex a little too weakly.", "water": "With outer waters, a water molecule's chemical potential is the step from (H₂O)₁₂ to (H₂O)₁₃, by the means of about 16 searches of each. Without them, it's that of one molecule in the continuum, at 55.34 mol/L.", "protons": "With outer waters, the proton's chemical potential is calculated, as the step from (H₂O)₁₂ to H⁺(H₂O)₁₂. Without them it isn't calculated: its hydration free energy is −1112.5 kJ/mol, which Tissandier and colleagues derived from measurements (as given by Kelly, Cramer and Truhlar, J. Phys. Chem. B 111, 408).", "properties": "Charges, spins and Wiberg's bond orders are of ωB97M-V's orbitals in SMD, in intrinsic atomic orbitals that are built on the free atoms' Hartree–Fock orbitals. The frontier levels are that calculation's too, where the lowest empty one is often a diffuse state, and the dipole is about the centre of mass.", "tests": "Of 464 species that were searched again with twice the starts, 13 came out over 14 kJ/mol lower with outer waters, which is 2.5 powers of ten in a constant, and 13 as much higher. The largest fall was 25 kJ/mol. Of 925 searches of outer waters on ions that had several, 1 ended over 25 kJ/mol above their middle one, or the lower of two. Such a stray is left out, but wouldn't be noticed in a complex with a ligand, which nearly always has only one. In 189 reactions with no outer waters, ωB97M-V/def2-QZVPPD was 2.9 kJ/mol from the main method on average (4.2% of their free energies' mean size). In 189 reactions with no outer waters, ωB97M-V by Psi4 was 0.9 kJ/mol from the main method on average (1.3% of their free energies' mean size).", "runs": "The runs below include those on rival forms, whose warnings needn't apply to the forms that are used."}, "results": [{"model": "with 12 outer waters", "equation": "[Hf(OH)₄(H₂O)₂] + CH₃O₃S⁻ + H⁺ ⇌ [Hf(CH₃O₃S)(OH)₃(H₂O)₂] + H₂O", "known_error": "We found too few measured constants of this sort to check it. As a rough guide, this is the check of our binding constants. Against 553 binding constants that were measured, or follow from measured constants, ωB97M-V's values with 12 outer waters were 2.5 powers of ten off on average (50% of their mean size), with a mean error of +1.8.", "scatter": "Independent searches of one solute's outer waters scatter by about 6 kJ/mol, which here is a standard deviation of about 1.3 in the value.", "log₁₀ K of exchange": {"ωB97M-V": 5.8, "PBE0-D3(BJ)": 5.1, "r²SCAN-D4": 3.4, "CCSD(T)": 6.0}, "agreement": "The 4 methods agree in sign, and span 2.6, or 45% of ωB97M-V's value. They share the structures and the model of the water, whose errors aren't in that spread."}, {"model": "with no outer waters", "equation": "[Hf(OH)₄(H₂O)₂] + CH₃O₃S⁻ + H⁺ ⇌ [Hf(CH₃O₃S)(OH)₃(H₂O)₂] + H₂O", "known_error": "We found too few measured constants of this sort to check it. As a rough guide, this is the check of our binding constants. Against 553 binding constants that were measured, or follow from measured constants, ωB97M-V's values with no outer waters were 9.3 powers of ten off on average (185% of their mean size), with a mean error of +9.3.", "log₁₀ K of exchange": {"ωB97M-V": 5.3, "PBE0-D3(BJ)": 8.2, "r²SCAN-D4": 6.8, "LC-ωPBE-D3(BJ)": 8.1, "CCSD(T)": 7.1}, "agreement": "The 5 methods agree in sign, and span 2.9, or 55% of ωB97M-V's value. They share the structures and the model of the water, whose errors aren't in that spread.", "in_another_continuum": {"ωB97M-V in C-PCM": 7.6}}], "free_energy's_parts_kJ_per_mol": {"ωB97M-V energy in a vacuum": -1528.6, "ωB97M-V SMD solvation": 315.3, "the protons' cited hydration": 1112.5, "B3LYP-D4 nuclear motion, with spin and symmetry": 70.5, "total with no outer waters": -30.2, "ωB97M-V change to the model with outer waters": -3.1, "total with 12 outer waters": -33.3}, "species": [{"species": "[Hf(OH)₄(H₂O)₂]", "spin": "singlet", "coordination_number": 6, "shape": "distorted octahedral", "opposite_each_other": ["H₂O and OH", "H₂O and OH", "OH and OH"], "bonds_to_the_centre": [{"donor": "OH", "B3LYP-D4_lengths_Å": [2.021, 2.024, 2.038, 2.04], "ωB97M-V_bond_orders": [0.82, 0.81, 0.76, 0.76]}, {"donor": "H₂O", "B3LYP-D4_lengths_Å": [2.356, 2.368], "ωB97M-V_bond_orders": [0.29, 0.28]}], "ωB97M-V_charges_e": {"Hf": 1.69, "H₂O, on average": 0.17, "OH, on average": -0.51}, "most_positive_proton": {"on": "O", "ωB97M-V_charge_e": 0.435, "B3LYP-D4_bond_length_Å": 0.971}, "ωB97M-V_levels_eV": {"highest filled": -10.552, "lowest empty": 0.599}, "ωB97M-V_dipole_D": 15.72, "ωB97M-V_SMD_solvation_energy_kJ_per_mol": -217.2, "CCSD_T1_diagnostic": 0.015, "B3LYP-D4_zero_point_energy_kJ_per_mol": 253.5, "symmetry_number": 2, "searched": {"relaxations by the learned potential": 264, "constitutions ranked by DFT": 9, "forms that DFT began to relax": 6}, "other_forms": [{"form": "[Hf(OH)₄(H₂O)]", "spin": "singlet", "shape": "trigonal bipyramidal", "donors": {"OH": 4, "H₂O": 1}, "free_energy_above_it_with_no_outer_waters_kJ_per_mol": {"ωB97M-V": 10.7, "PBE0-D3(BJ)": 4.7, "r²SCAN-D4": 11.2, "LC-ωPBE-D3(BJ)": 7.1}}], "its_clusters_with_outer_waters": [{"hydrogen_bonds_given_to_the_outer_waters": 7, "hydrogen_bonds_taken_from_them": 5, "ωB97M-V_charge_on_them_e": 0.03, "B3LYP-D4_bonds_to_the_centre_Å": {"OH": [1.998, 2.036, 2.067, 2.097], "H₂O": [2.283, 2.369]}, "ωB97M-V_chemical_potential_less_that_with_no_outer_waters_kJ_per_mol": -18.2}, {"hydrogen_bonds_given_to_the_outer_waters": 8, "hydrogen_bonds_taken_from_them": 5, "ωB97M-V_charge_on_them_e": 0.0, "B3LYP-D4_bonds_to_the_centre_Å": {"OH": [2.013, 2.021, 2.071, 2.114], "H₂O": [2.293, 2.334]}, "ωB97M-V_chemical_potential_less_that_with_no_outer_waters_kJ_per_mol": -17.4}, {"hydrogen_bonds_given_to_the_outer_waters": 6, "hydrogen_bonds_taken_from_them": 4, "ωB97M-V_charge_on_them_e": 0.13, "B3LYP-D4_bonds_to_the_centre_Å": {"OH": [2.0, 2.057, 2.061, 2.087], "H₂O": [2.28, 2.326]}, "ωB97M-V_chemical_potential_less_that_with_no_outer_waters_kJ_per_mol": -18.5}]}, {"species": "CH₃O₃S⁻", "spin": "singlet", "ωB97M-V_most_negative_donor's_charge_e": -1.08, "ωB97M-V_levels_eV": {"highest filled": -9.793, "lowest empty": 1.113}, "ωB97M-V_dipole_D": 5.96, "ωB97M-V_SMD_solvation_energy_kJ_per_mol": -288.1, "CCSD_T1_diagnostic": 0.0158, "B3LYP-D4_zero_point_energy_kJ_per_mol": 131.2, "symmetry_number": 3, "searched": {"relaxations by the learned potential": 132, "constitutions ranked by DFT": 1, "forms that DFT began to relax": 1}, "its_clusters_with_outer_waters": [{"hydrogen_bonds_given_to_the_outer_waters": 0, "hydrogen_bonds_taken_from_them": 5, "ωB97M-V_charge_on_them_e": -0.29, "ωB97M-V_chemical_potential_less_that_with_no_outer_waters_kJ_per_mol": 7.9}, {"hydrogen_bonds_given_to_the_outer_waters": 0, "hydrogen_bonds_taken_from_them": 7, "ωB97M-V_charge_on_them_e": -0.35, "ωB97M-V_chemical_potential_less_that_with_no_outer_waters_kJ_per_mol": 8.9}, {"hydrogen_bonds_given_to_the_outer_waters": 0, "hydrogen_bonds_taken_from_them": 5, "ωB97M-V_charge_on_them_e": -0.28, "ωB97M-V_chemical_potential_less_that_with_no_outer_waters_kJ_per_mol": 6.8}]}, {"species": "[Hf(CH₃O₃S)(OH)₃(H₂O)₂]", "spin": "singlet", "coordination_number": 6, "shape": "distorted octahedral", "opposite_each_other": ["H₂O and OH", "H₂O and OH", "OH and sulfuryl O of CH₃O₃S"], "bonds_to_the_centre": [{"donor": "sulfuryl O of CH₃O₃S", "B3LYP-D4_lengths_Å": [2.208], "ωB97M-V_bond_orders": [0.43]}, {"donor": "OH", "B3LYP-D4_lengths_Å": [1.995, 1.996, 1.998], "ωB97M-V_bond_orders": [0.85, 0.87, 0.87]}, {"donor": "H₂O", "B3LYP-D4_lengths_Å": [2.316, 2.326], "ωB97M-V_bond_orders": [0.32, 0.3]}], "ωB97M-V_charges_e": {"Hf": 1.72, "CH₃O₃S": -0.61, "OH, on average": -0.46, "H₂O, on average": 0.14}, "most_positive_proton": {"on": "O", "ωB97M-V_charge_e": 0.438, "B3LYP-D4_bond_length_Å": 0.971}, "ωB97M-V_levels_eV": {"highest filled": -10.797, "lowest empty": 0.627}, "ωB97M-V_dipole_D": 7.38, "ωB97M-V_SMD_solvation_energy_kJ_per_mol": -159.1, "CCSD_T1_diagnostic": 0.0151, "B3LYP-D4_zero_point_energy_kJ_per_mol": 359.8, "symmetry_number": 1, "searched": {"relaxations by the learned potential": 176, "constitutions ranked by DFT": 15, "forms that DFT began to relax": 9}, "other_forms": [{"form": "[Hf(CH₃O₃S)(OH)₃(H₂O)₃]", "spin": "singlet", "shape": "capped octahedral", "donors": {"sulfuryl O of CH₃O₃S": 1, "H₂O": 3, "OH": 3}, "free_energy_above_it_with_no_outer_waters_kJ_per_mol": {"ωB97M-V": 22.2, "PBE0-D3(BJ)": 29.4, "r²SCAN-D4": 21.4, "LC-ωPBE-D3(BJ)": 28.7}}, {"form": "[Hf(CH₃O₃S)(OH)₃(H₂O)]", "spin": "singlet", "shape": "octahedral", "donors": {"sulfuryl O of CH₃O₃S": 2, "OH": 3, "H₂O": 1}, "free_energy_above_it_with_no_outer_waters_kJ_per_mol": {"ωB97M-V": 15.8, "PBE0-D3(BJ)": 16.1, "r²SCAN-D4": 18.2, "LC-ωPBE-D3(BJ)": 13.8}}], "B3LYP-D4_harmonic_wavenumbers_cm⁻¹": "37 74 84 93 117 125 129 143 148 157 175 181 187 201 208 220 224 245 280 303 314 337 342 384 389 401 484 497 500 521 542 554 560 606 711 722 802 974 976 1004 1099 1188 1344 1399 1401 1581 1587 3059 3179 3185 3522 3529 3794 3796 3840 3843 3845", "B3LYP-D4_atoms_Å": "Hf 0.000 0.000 0.000; O 0.646 -0.984 1.868; S 1.802 -1.822 2.345; C 1.453 -2.165 4.037; O 3.041 -1.050 2.270; O 1.839 -3.084 1.609; H 2.274 -2.783 4.424; H 1.394 -1.212 4.577; H 0.500 -2.708 4.089; O -1.853 -0.748 0.028; O 0.123 0.597 -1.900; O 2.273 0.444 0.031; O -0.398 1.705 0.958; O 0.736 -2.070 -0.763; H -2.126 -1.610 -0.315; H 0.892 0.980 -2.343; H 2.805 0.065 0.765; H 1.154 -2.668 -0.105; H -0.159 2.606 0.706; H 1.308 -2.076 -1.548; H 2.777 0.292 -0.785", "its_clusters_with_outer_waters": [{"hydrogen_bonds_given_to_the_outer_waters": 4, "hydrogen_bonds_taken_from_them": 7, "ωB97M-V_charge_on_them_e": -0.09, "B3LYP-D4_bonds_to_the_centre_Å": {"sulfuryl O of CH₃O₃S": [2.193], "OH": [2.014, 2.014, 2.045], "H₂O": [2.247, 2.271]}, "ωB97M-V_chemical_potential_less_that_with_no_outer_waters_kJ_per_mol": -15.2}], "the_first_cluster's_B3LYP-D4_atoms_Å": "Hf 0.000 0.000 0.000; O 0.530 -0.558 2.054; S 1.122 -1.554 3.000; C -0.193 -2.011 4.080; O 2.179 -0.941 3.792; O 1.543 -2.753 2.264; H 0.200 -2.747 4.793; H -0.537 -1.107 4.599; H -1.000 -2.443 3.474; O -1.963 -0.439 0.104; O 0.061 0.424 -1.968; O 2.258 0.166 -0.177; O -0.150 1.886 0.775; O 0.394 -2.201 -0.213; H -2.363 -1.255 -0.228; H 0.819 0.938 -2.308; H 2.806 0.366 0.638; H 0.868 -2.639 0.526; H -0.600 2.573 0.259; H 0.702 -2.616 -1.071; H 2.516 0.819 -0.889; O -0.988 1.960 3.389; H -1.339 2.846 3.564; H -0.663 1.994 2.455; O 3.682 0.690 2.011; H 3.214 0.229 2.736; H 4.523 0.176 1.899; O 2.929 4.145 -0.817; H 2.674 3.810 0.085; H 2.298 4.854 -1.012; O -2.970 0.061 2.684; H -2.330 0.727 3.017; H -2.644 -0.138 1.778; O 3.540 -2.043 -1.419; H 2.822 -2.516 -1.890; H 3.090 -1.267 -1.023; O 2.593 1.852 -2.197; H 3.349 1.718 -2.787; H 2.724 2.746 -1.779; O 5.789 -1.011 1.750; H 5.228 -1.789 1.501; H 6.372 -0.868 0.989; O -0.298 -1.433 -3.904; H -0.204 -0.712 -3.226; H 0.074 -1.067 -4.720; O 2.209 3.089 1.584; H 1.365 2.642 1.331; H 2.826 2.353 1.768; O 4.101 -3.066 1.042; H 3.894 -2.784 0.114; H 3.257 -2.960 1.526; O 1.220 -3.168 -2.534; H 0.683 -2.606 -3.158; H 1.006 -4.091 -2.738; O 5.086 -5.639 1.193; H 4.555 -6.182 0.592; H 4.702 -4.732 1.116"}], "run_times": ["a search by a learned potential (OrbMol-v2, with a cheap continuum), with single points by B3LYP-D4 in C-PCM water in PySCF, 3 runs (3 to 18 atoms): 18 to 164 s each on 8 vCPUs (AMD EPYC, Intel Xeon).", "relaxation of the likeliest forms by B3LYP-D4 in C-PCM water, in PySCF, 2 runs (18 to 24 atoms): 314 to 967 s each on 8 vCPUs (AMD EPYC, Intel Xeon).", "a search by a learned potential (OrbMol-v2, with a cheap continuum), with single points and forces by B3LYP-D4 in C-PCM water in PySCF, 2 runs (21 to 27 atoms): 214 to 762 s each on 8 vCPUs (AMD EPYC, Intel Xeon).", "relaxation of the likeliest forms by B3LYP-D4 in C-PCM water, in PySCF, 2 runs (3 to 8 atoms): 17 to 27 s each on 4 vCPUs (AMD EPYC, Intel Xeon).", "vibrations by B3LYP-D4 in C-PCM water, in PySCF, 3 runs (3 to 12 atoms): 5 to 464 s each on 4 vCPUs (AMD EPYC, Intel Xeon).", "def2-TZVPD single points in PySCF, in four functionals in SMD water, and in ωB97M-V also in C-PCM and a vacuum, 10 runs (3 to 24 atoms): 11 to 874 s each on 4 vCPUs (AMD EPYC, Intel Xeon).", "vibrations by B3LYP-D4 in C-PCM water, in PySCF, 4 runs (15 to 24 atoms): 211 to 956 s each on 16 vCPUs (AMD EPYC, Intel Xeon).", "a search for forms with more bound waters by a learned potential (OrbMol-v2, with a cheap continuum), with single points by B3LYP-D4 in C-PCM water in PySCF, 2 runs (21 to 27 atoms): 96 to 135 s each on 8 vCPUs (AMD EPYC).", "a search of outer waters by a learned potential (OrbMol-v2, with a cheap continuum), 7 runs (44 to 57 atoms): 575 to 1,283 s each on 32 vCPUs (AMD EPYC, Intel Xeon).", "relaxation with outer waters by B3LYP-D4 in C-PCM water, in PySCF, 11 runs (44 to 57 atoms): 494 to 1,205 s each on 16 vCPUs (AMD EPYC, Intel Xeon).", "a search of outer waters by a learned potential (OrbMol-v2, with a cheap continuum), with a closed-shell stand-in for the centre, 4 runs (51 to 57 atoms): 645 to 1,184 s each on 32 vCPUs (AMD EPYC, Intel Xeon).", "vibrations with outer waters by B3LYP-D4 in C-PCM water, in PySCF, 12 runs (44 to 57 atoms): 1,268 to 3,172 s each on 32 vCPUs (AMD EPYC, Intel Xeon).", "def2-TZVPD single points in PySCF, in three functionals in SMD water, 6 runs (44 to 51 atoms): 560 to 1,152 s each on 16 vCPUs (AMD EPYC, Intel Xeon).", "def2-TZVPD single points in PySCF, in three functionals in SMD water (57 atoms): 751 s on 32 vCPUs (AMD EPYC)."]}